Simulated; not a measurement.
{"series": "Knocking the modifier's own atom off bare Si(100), with buckled dimers (p(2×2)), along the normal (10 in the cell, or 8.5 per nm²)", "what_changes": "the modifier, and with it the site", "about": "These values are gathered from the members' own records, and the series may have further members that aren't given here. A pair of members is compared in the methods that have both. The methods disagree on it if two put it in opposite orders, each by more than any stated margin, and it's otherwise too close to tell if one is within that margin. Signs are counted likewise. A percentage is null where the mean size is within the margin. Agreement between methods doesn't show that they're right.", "quantities": [{"quantity": "the least kick that takes it off, in eV", "methods_and_checks": ["Molecular dynamics in r²SCAN in VASP, on few k-points, with each threshold found to within 3%. Where surfaces are compared, each has one site, chosen for its few bonds to the host, and beside a foreign atom if any is. It needn't be the easiest site. A group's atoms all get the same velocity, and the threshold for a recoil of just one of them could be quite different. A sample was searched again in other functionals. Three thresholds in r²SCAN were checked against electron-beam damage. A threshold's largest part is the energy to free an atom, which was checked by 24 elements' cohesive energies, without zero-point or spin–orbit terms. In r²SCAN those are a mean of 0.36 eV (6%) off, and the differences between elements 0.51 eV (25%), of which 94% have the right sign. The three thresholds meet the marks that were set beforehand, but those differences miss theirs, of 20%, so a comparison between elemental solids is rough."], "members": [{"member": "added Br: Br from atom 75, with 1 bond to Si", "note": "Br₃Si leaves.", "r²SCAN": 3.58}, {"member": "added Cl: Cl from atom 76, with 1 bond to Si", "note": "Cl₃Si leaves. Its own record lists doubts.", "r²SCAN": 4.3}, {"member": "added F: F from atom 73, with 1 bond to Si", "r²SCAN": 6.7}, {"member": "added H: H from atom 76, with 1 bond to Si", "r²SCAN": 3.61}]}, {"quantity": "the frozen removal energy, in eV", "methods_and_checks": ["In VASP, on few k-points. The energy to take the kicked atoms far away with every atom frozen, theirs and the slab's, as single points on the r²SCAN structure. The slab and the free atoms are each neutral, and each the lowest that a few starting spins led to. The other methods start from r²SCAN's electronic states, and only rVV10 has long-range dispersion. Nothing relaxes, so it's more than a desorption energy. It can't be measured."], "members": [{"member": "added Br: Br from atom 75, with 1 bond to Si", "r²SCAN": 3.56, "r²SCAN+rVV10": 3.69, "PBEsol": 3.78, "RPBE": 3.14, "HSE06": 3.49}, {"member": "added Cl: Cl from atom 76, with 1 bond to Si", "note": "Its own record lists doubts.", "r²SCAN": 4.36, "r²SCAN+rVV10": 4.46, "PBEsol": 4.62, "RPBE": 4.03, "HSE06": 4.35}, {"member": "added F: F from atom 73, with 1 bond to Si", "r²SCAN": 5.74, "r²SCAN+rVV10": 5.79, "PBEsol": 6.08, "RPBE": 5.47, "HSE06": 5.6}, {"member": "added H: H from atom 76, with 1 bond to Si", "r²SCAN": 3.5, "r²SCAN+rVV10": 3.52, "PBEsol": 3.51, "RPBE": 3.35, "HSE06": 3.49}], "agreement": {"margin": 0.1, "all methods": {"on_each_member's_sign": {"agree": 4, "disagree": 0}, "on_each_pair's_order": {"agree": 5, "disagree": 1}}, "r²SCAN+rVV10 against r²SCAN": {"on_each_member's_sign": {"agree": 4, "disagree": 0}, "on_each_pair's_order": {"agree": 5, "disagree": 0, "too_close_to_tell": 1}, "mean_difference": 0.075, "mean_absolute_difference_as_percent_of_the_mean_size": 1.7, "mean_absolute_difference_in_changes_between_members_as_percent_of_their_mean_size": 5.1}, "PBEsol against r²SCAN": {"on_each_member's_sign": {"agree": 4, "disagree": 0}, "on_each_pair's_order": {"agree": 5, "disagree": 0, "too_close_to_tell": 1}, "mean_difference": 0.207, "mean_absolute_difference_as_percent_of_the_mean_size": 4.8, "mean_absolute_difference_in_changes_between_members_as_percent_of_their_mean_size": 13.7}, "RPBE against r²SCAN": {"on_each_member's_sign": {"agree": 4, "disagree": 0}, "on_each_pair's_order": {"agree": 5, "disagree": 0, "too_close_to_tell": 1}, "mean_difference": -0.293, "mean_absolute_difference_as_percent_of_the_mean_size": 6.8, "mean_absolute_difference_in_changes_between_members_as_percent_of_their_mean_size": 11.6}, "HSE06 against r²SCAN": {"on_each_member's_sign": {"agree": 4, "disagree": 0}, "on_each_pair's_order": {"agree": 5, "disagree": 0, "too_close_to_tell": 1}, "mean_difference": -0.0575, "mean_absolute_difference_as_percent_of_the_mean_size": 1.3, "mean_absolute_difference_in_changes_between_members_as_percent_of_their_mean_size": 6.0}}}]}